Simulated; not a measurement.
{"formula": "Fe3Rh2", "space_group": "R-3m", "property": "relaxed structure and formation energy", "method": {"name": "r²SCAN", "program": "dft", "known_error": "On magnetic metals in our tests, it missed measured formation enthalpies by 0.08 eV per atom and volumes by 2% on average. Its competing phases and elements may have used any of our builds. Put on one zero, their energies agreed within 0.13 meV per atom in nine of ten, but about one magnetic run in fifty ended in another state."}, "notes": ["A learned potential took the relaxation's first steps, and DFT finished it. No distortion of lower symmetry was looked for, except any that an order of spins or orbitals brings, so the crystal may be unstable against one.", "The hull is built from a list of measured and predicted phases of these elements, in the same method. Most of those were relaxed by a learned potential and then loosely by DFT, which in a few left the potential's cell as it was.", "In our tests the cohesive energies of 22 transition metals missed by 0.4 eV per atom on average, and a compound carries its elements' errors in proportion.", "The states at the Fermi level are averaged over about 0.1 eV.", "A label such as Fe1 counts that element's sites, in the structure's order.", "The formation energy is relative to ferromagnetic bcc Fe and fcc Rh.", "r²SCAN puts the magnetic metals Cr, Fe and Co too low in energy beside many of their compounds, so one that has been made can seem unstable, most of all where that element is among its competing phases. In our tests, the formation energies of CoSb, Co₂P, Zr₂Co, HfCo₂, FeGe, FeSi and Cr₃Si lay about 0.1 to 0.2 eV per atom above measured ones, but those of Pt's alloys with Cr or Fe (CrPt₃, FePt, FePt₃ and Fe₃Pt) lay about as far below.", "The calculation leaves out spin–orbit coupling, which is strong on Rh, and can change or remove the moments, and with them the order and any gap.", "r²SCAN can give a metal moments that are too large, or that the real one lacks, and can choose the wrong order."], "structure": {"cell": {"a": 4.178, "c": 12.983}, "sites": [["Fe", "3a", 0, 0, 0], ["Fe", "6c", 0, 0, 0.1971], ["Rh", "6c", 0, 0, 0.3971]], "relaxed_in": "r²SCAN", "before_relaxation": {"source": "a calculated one from the Alexandria database", "space_group": "R-3m", "cell": {"a": 4.202, "c": 12.989}, "sites": [["Fe", "3a", 0, 0, 0], ["Fe", "6c", 0, 0, 0.1946], ["Rh", "6c", 0, 0, 0.3965]]}}, "values": {"formation_energy_eV_per_atom": -0.158, "energy_above_hull_meV_per_atom": 60, "cohesive_energy_eV_per_atom": 5.13, "band_gap_eV": 0.0, "states_at_fermi_level_per_eV_per_atom": 0.51, "unenhanced_sommerfeld_coefficient_mJ_per_K2_per_mol_of_atoms": 1.19, "density_g_per_cm3": 9.48, "volume_Å3_per_atom": 13.08, "magnetic_order": "ferromagnetic", "kind_of_order_is_decided_in_this_method": true, "net_moment_μB_per_formula_unit": 11.27, "dimensions_of_bonding": 3, "is_polar": false, "nearest_neighbours_Å": {"Fe–Fe": 2.54, "Fe–Rh": 2.55}, "neighbours": {"Fe1": "6 Rh at 2.55 Å and 8 Fe (2 at 2.56 and 6 at 2.99 Å)", "Fe2": "7 Fe (3 at 2.54, 1 at 2.56 and 3 at 2.99 Å) and 7 Rh (3 at 2.59, 1 at 2.60 and 3 at 2.97 Å)", "Rh": "10 Fe (7 at 2.55 to 2.60 and 3 at 2.97 Å) and 4 Rh (1 at 2.67 and 3 at 2.93 Å)"}, "lowest_mixture_of_other_formulas": [{"formula": "Fe5Rh3", "space_group": "Cmmm", "share_of_atoms": 0.6, "formation_energy_eV_per_atom": -0.212, "structure_is_from": "Alexandria"}, {"formula": "Fe9Rh7", "space_group": "Pm-3m", "share_of_atoms": 0.4, "formation_energy_eV_per_atom": -0.226, "structure_is_by_analogy": true}], "energy_above_that_mixture_meV_per_atom": 60}, "measured": ["Measured on Fe0.6Rh0.4 (alloy): saturation moment per atom 2.26 μB (0 K)."], "notes_on_the_results": {"notes": ["Another structure of this formula, one from Alexandria in space group I4/mmm, lies 47 meV per atom below the crystal. That structure has a formation energy of −0.205 eV per atom and 13.1 Å³ per atom, and is listed with 5 atoms in its primitive cell. On its own mesh of k-points, that structure's gap is zero in r²SCAN."]}, "run_times": {"relaxation_and_ground_state": ["The learned potential PET-OMat, first guess at the structure, which DFT may not use (5 atoms): 7 s on 4 vCPUs (Intel Xeon).", "r²SCAN single point, 13 runs: from 6 s (5 atoms, 675 k-points, light settings) to 18 s (5 atoms, 1,600 k-points, spin-polarised) on 4 vCPUs, summing to 2.2 min.", "r²SCAN single point, 7 runs (spin-polarised): from 5 s (10 atoms, 400 k-points, light settings) to 22 s (10 atoms, 720 k-points) on 16 vCPUs, summing to 82 s.", "r²SCAN relaxation, 5 runs (spin-polarised): from 6 s (5 atoms, 675 k-points, 6 steps) to 36 s (10 atoms, 300 k-points, 12 steps) on 16 vCPUs, summing to 80 s.", "r²SCAN single point with band energies (5 atoms, 1,600 k-points, bands at 317 k-points, spin-polarised): 54 s on 16 vCPUs (Intel Xeon).", "Together these used 67 vCPU-minutes."]}}